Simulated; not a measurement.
{"formula": "PbBiBr5", "space_group": "P2_1/m", "property": "relaxed structure and formation energy", "method": {"name": "r²SCAN+rVV10", "program": "dft", "known_error": "On layered crystals in our tests, it missed measured formation enthalpies by 0.08 eV per atom and volumes by 1.9% on average. Its competing phases and elements may have used any of our builds. Put on one zero, their energies agreed within 0.13 meV per atom in nine of ten, but about one magnetic run in fifty ended in another state."}, "notes": ["The values with spin–orbit coupling rest on a further run, with no atom moved. All the others leave it out. In our tests on four compounds of Pb, formation energies lay 0.12 eV per atom below measured enthalpies on average without the coupling, and 0.03 below with it.", "The hull is built from a list of measured and predicted phases of these elements, in the same method. Most of those were relaxed by a learned potential and then loosely by DFT, which in a few left the potential's cell as it was.", "Without spin–orbit coupling, which lowers free atoms of Tl, Pb, Bi and Po, the cohesive energy is too high.", "A label such as Br1 counts that element's sites, in the structure's order.", "The formation energy is relative to fcc Pb, rhombohedral Bi and solid Br₂.", "Our list of phases has no other structure of this formula, so none was compared.", "Without spin–orbit coupling, the gap in r²SCAN+rVV10 of a compound of Pb, Bi or Po can be far wider than the real one, as it is in PbTe and Bi₂Te₃.", "With spin–orbit coupling a gap in r²SCAN+rVV10 is usually too narrow, so it needn't be nearer the real one than the gap without."], "structure": {"cell": {"a": 7.855, "b": 4.276, "c": 13.462, "beta": 89.2}, "sites": [["Pb", "2e", 0.0672, 0.25, 0.1458], ["Bi", "2e", 0.5835, 0.25, 0.6534], ["Br", "2e", 0.168, 0.25, 0.9302], ["Br", "2e", 0.3054, 0.25, 0.4874], ["Br", "2e", 0.6471, 0.25, 0.2853], ["Br", "2e", 0.638, 0.25, 0.8666], ["Br", "2e", 0.9477, 0.25, 0.6722]], "relaxed_in": "r²SCAN+rVV10", "before_relaxation": {"source": "a calculated one from the Alexandria database", "space_group": "P2_1/m", "cell": {"a": 8.473, "b": 4.335, "c": 14.128, "beta": 93.97}, "sites": [["Pb", "2e", 0.0866, 0.25, 0.1395], ["Bi", "2e", 0.5891, 0.25, 0.6488], ["Br", "2e", 0.1504, 0.25, 0.9316], ["Br", "2e", 0.3147, 0.25, 0.4841], ["Br", "2e", 0.6169, 0.25, 0.2964], ["Br", "2e", 0.6443, 0.25, 0.8595], ["Br", "2e", 0.9297, 0.25, 0.6836]]}}, "values": {"formation_energy_eV_per_atom": -0.88, "energy_above_hull_meV_per_atom": 37, "cohesive_energy_eV_per_atom": 2.75, "band_gap_eV": 2.71, "gap_is_direct": false, "least_direct_gap_eV": 2.75, "density_g_per_cm3": 5.99, "volume_Å3_per_atom": 32.3, "magnetic_order": "none", "formation_energy_with_spin_orbit_eV_per_atom": -0.786, "band_gap_with_spin_orbit_eV": 1.89, "least_direct_gap_with_spin_orbit_eV": 1.93, "dimensions_of_bonding": 2, "is_polar": false, "nearest_neighbours_Å": {"Bi–Br": 2.88, "Pb–Br": 3.0}, "neighbours": {"Pb": "7 Br at 3.00 to 3.25 Å [1 more Br at 3.77 Å]", "Bi": "7 Br at 2.88 to 3.15 Å", "Br1": "3 Pb (1 at 3.00 and 2 at 3.01 Å)", "Br2": "3 Bi (2 at 2.98 and 1 at 3.15 Å)", "Br3": "2 Bi at 2.91 Å (94° apart)", "Br4 and Br5": "1 Bi at 2.88 to 2.91 Å and 2 Pb at 3.15 to 3.25 Å"}, "lowest_mixture_of_other_formulas": [{"formula": "BiBr3", "space_group": "C2/m", "share_of_atoms": 0.571, "formation_energy_eV_per_atom": -0.814, "structure_is_from": "the Materials Project"}, {"formula": "PbBr2", "space_group": "Pnma", "share_of_atoms": 0.429, "formation_energy_eV_per_atom": -1.055, "structure_is_from": "the Materials Project"}], "energy_above_that_mixture_meV_per_atom": 37}, "notes_on_the_results": {"notes": ["DFT reaches this structure both by itself and after a learned potential has taken the relaxation's first steps. No distortion of lower symmetry was looked for, except any that an order of spins or orbitals brings, so the crystal may be unstable against one.", "Through its 7 Br, Pb shares faces with 2 Pb, and edges with 2 Pb and 2 Bi. Through its 7 Br, Bi shares edges with 2 Pb and 4 Bi.", "The strongest bonds, judged by their lengths, form layers, and the shortest contact between those is Br–Br at 3.73 Å.", "No moments survive from a start with parallel spins.", "The band gap is indirect, from a point near k = (0.5, 0.19, 0) to the zone-boundary point k = (0.5, 0, 0.5). The least direct gap lies at the zone-boundary point k = (0.5, 0, 0.5). Here k is in the reciprocal axes of the conventional cell."]}, "run_times": {"relaxation_and_ground_state": ["The learned potential PET-MAD, first guess at the structure, which DFT may not use (14 atoms): 10 s on 4 vCPUs (AMD EPYC).", "r²SCAN+rVV10 single point, 2 runs (14 atoms): 12 s (16 k-points) and 25 s (24 k-points, spin-polarised) on 4 vCPUs (Intel Xeon).", "r²SCAN+rVV10 single point (14 atoms, 24 k-points, spin-polarised): 7 s on 16 vCPUs (Intel Xeon).", "r²SCAN+rVV10 relaxation, 4 runs (14 atoms): from 8 s (12 k-points, 7 steps) to 14 s (100 k-points, 2 steps) on 16 vCPUs (Intel Xeon), summing to 45 s.", "r²SCAN+rVV10 single point with band energies (14 atoms, 24 k-points, bands at 56 k-points): 11 s on 16 vCPUs (Intel Xeon).", "r²SCAN+rVV10 single point with band energies, 2 runs (14 atoms, 24 k-points): 17 s (bands at 14 k-points) and 23 s (bands at 9 k-points) on 4 vCPUs (Intel Xeon).", "r²SCAN+rVV10+SOC single point with band energies, 2 runs (14 atoms, 16 k-points): 11 s (with a search for the band edges over many further k-points) and 18 s (bands at 13 k-points) on 16 vCPUs (Intel Xeon).", "Together these used 30 vCPU-minutes."]}}